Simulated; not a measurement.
{"conductor": "TiAl (L10)", "space_group": "P4/mmm (123)", "shape": "a free-standing (111) film", "atoms_in_the_bare_cut's_repeat": "Al10Ti10", "nominal_thickness_nm_at_r²SCAN's_lattice": 2.31, "series": ["The (111) films of TiAl (L10)"], "about": "The ballistic conductance counts the channels that are open along the current, with the atoms at rest. It's the most that this perfect periodic structure could pass, with ideal contacts, and isn't a resistivity: a real line conducts far less once it's longer than a mean free path, and roughness can scatter its surface's states most.", "method": "Plane-wave PAW DFT in VASP, in r²SCAN, PBEsol and RPBE, at 450 eV, with the datasets Al and Ti_pv, about 15 Å of vacuum and no dipole correction. The structure is r²SCAN's, and in PBEsol and RPBE it's scaled evenly to that method's own bulk volume, without being relaxed again. The self-consistent run, which gives the work function, has a Gaussian smearing of 0.06 eV, and k-points that span 60 Å or more. In its fixed potential we took the bands and their slopes at 160 k-points in r²SCAN. Our own script then continued each level linearly across its cell of that mesh, found the chemical potential at 300 K, and averaged the number of open channels over the electrons' energies. The bulk's values are calculated likewise, along the same direction. The nominal thickness is that of a layer that holds the conductor's atoms at the bulk's mean volume for an atom. The excess energy is at 0 K, over as much of the bulk crystal as its atoms make. 1 fΩ m² is 10⁻¹⁵ Ω m², and one quantum is 77.5 µS.", "structure_found_by": "It's a flat cut through the crystal. It keeps r²SCAN's bulk lattice along its plane, in the shortest repeat. PBEsol relaxed all its atoms, both as cut and from a shaken start with no symmetry. The shaken one ended no lower, to within 7 meV, so r²SCAN then relaxed the other. Longer repeats and other packings weren't searched, so it needn't be the lowest form, and a real film might reconstruct or break up. r²SCAN's relaxation has 0.1 eV of smearing, and k-points that span 40 Å or more. With those it also tried a start with parallel moments and one with mixed signs, and larger moments where a start didn't settle. The cell is 0.278 eV lower with moments, so it was relaxed again with them, and the other methods start from those. Each method's final run also started from larger moments, whose state is taken, with no further relaxation, if it's over 3 meV lower. Another magnetic order may be lower still.", "tests": "Our sums gave free electrons' exact conductance within 1% in one, two and three dimensions, but they can miscount at a node or a small gap, usually upwards, unless the mesh there is very fine. Several metals' bulk conductances are within about 1% of those that a second code, our DFT code, gave by another method, and CoSi's and CuAl2's within 3%. A finer mesh moved most tested bulks' by at most about 1%. In seven films, of Cu, Ru, Mo, NiAl, MoP, CoSi and NbAs, a cutoff of 600 eV, 5 Å more vacuum, denser k-points or a finer mesh for the bands moved r²SCAN's conductance by at most 1.1%, its excess energy by 0.4% and its work function by 0.03 eV (0.7%). ", "lab_check": "The conductance hasn't been checked against measurements. The work functions missed our check, on 24 clean faces of ten elements, in films of 1.5 nm or more, against Derry, Kern and Worth's recommended values (as arXiv:1902.07811 quotes them). On average r²SCAN's were 0.28 eV (5.9%) off, PBEsol's 0.20 eV (4.2%) and RPBE's 0.41 eV (8.7%), mostly too low, where our mark was 5%. Their changes between faces were 38 to 43% off, against a mark of 35%, though about 89% had the right sign.", "doubts": ["Its planes and directions are indexed in the four-atom, face-centred cell.", "Some of these results are doubtful; see the notes after them."], "results": {"r²SCAN": {"ballistic_conductance_along": {"[1-10]": {"in_quanta_of_2e2_over_h_per_nm_of_width": 15.3, "per_area_of_the_cross_section_per_fOhm_m2": 0.513, "the_bulk's_per_fOhm_m2": 0.841, "over_the_bulk's": 0.61, "quanta_with_the_chemical_potential_shifted_by_eV": {"-0.2": 15.6, "-0.1": 16.8, "+0.1": 14.8, "+0.2": 14.3}, "percent_in_the_up_spin": 49, "conductivity_over_the_bulk's_if_all_states_had_one_lifetime": 0.466}, "[11-2]": {"in_quanta_of_2e2_over_h_per_nm_of_width": 13.7, "per_area_of_the_cross_section_per_fOhm_m2": 0.46, "the_bulk's_per_fOhm_m2": 0.796, "over_the_bulk's": 0.579, "quanta_with_the_chemical_potential_shifted_by_eV": {"-0.2": 13.5, "-0.1": 14.1, "+0.1": 14.5, "+0.2": 14.6}, "percent_in_the_up_spin": 55, "conductivity_over_the_bulk's_if_all_states_had_one_lifetime": 0.426}}, "density_of_states_at_the_chemical_potential_per_eV_and_atom_of_the_conductor": 0.678, "the_bulk's_density_of_states": 0.778, "work_function_eV": 4.35, "excess_energy_eV_per_atom": 0.147, "excess_energy_per_nominal_surface_J_m2": 1.69, "moments_in_the_atoms'_spheres_muB": {"least": -0.28, "most": 1.11, "sum": 2.34}}, "PBEsol": {"lengths_scaled_by": 0.9942, "ballistic_conductance_along": {"[1-10]": {"in_quanta_of_2e2_over_h_per_nm_of_width": 17.6, "per_area_of_the_cross_section_per_fOhm_m2": 0.594, "the_bulk's_per_fOhm_m2": 0.887, "over_the_bulk's": 0.669, "quanta_with_the_chemical_potential_shifted_by_eV": {"-0.2": 18.7, "-0.1": 18.0, "+0.1": 17.5, "+0.2": 15.6}, "percent_in_the_up_spin": 47, "conductivity_over_the_bulk's_if_all_states_had_one_lifetime": 0.47}, "[11-2]": {"in_quanta_of_2e2_over_h_per_nm_of_width": 14.4, "per_area_of_the_cross_section_per_fOhm_m2": 0.484, "the_bulk's_per_fOhm_m2": 0.84, "over_the_bulk's": 0.576, "quanta_with_the_chemical_potential_shifted_by_eV": {"-0.2": 16.1, "-0.1": 15.5, "+0.1": 14.6, "+0.2": 15.2}, "percent_in_the_up_spin": 54, "conductivity_over_the_bulk's_if_all_states_had_one_lifetime": 0.343}}, "density_of_states_at_the_chemical_potential_per_eV_and_atom_of_the_conductor": 0.946, "the_bulk's_density_of_states": 0.891, "work_function_eV": 4.38, "excess_energy_eV_per_atom": 0.162, "excess_energy_per_nominal_surface_J_m2": 1.89, "moments_in_the_atoms'_spheres_muB": {"least": -0.02, "most": 0.51, "sum": 1.14}}, "RPBE": {"lengths_scaled_by": 1.0112, "ballistic_conductance_along": {"[1-10]": {"in_quanta_of_2e2_over_h_per_nm_of_width": 15.9, "per_area_of_the_cross_section_per_fOhm_m2": 0.526, "the_bulk's_per_fOhm_m2": 0.842, "over_the_bulk's": 0.625, "quanta_with_the_chemical_potential_shifted_by_eV": {"-0.2": 17.6, "-0.1": 17.1, "+0.1": 15.6, "+0.2": 15.3}, "percent_in_the_up_spin": 51, "conductivity_over_the_bulk's_if_all_states_had_one_lifetime": 0.455}, "[11-2]": {"in_quanta_of_2e2_over_h_per_nm_of_width": 13.5, "per_area_of_the_cross_section_per_fOhm_m2": 0.447, "the_bulk's_per_fOhm_m2": 0.798, "over_the_bulk's": 0.56, "quanta_with_the_chemical_potential_shifted_by_eV": {"-0.2": 15.1, "-0.1": 14.1, "+0.1": 14.0, "+0.2": 14.9}, "percent_in_the_up_spin": 56, "conductivity_over_the_bulk's_if_all_states_had_one_lifetime": 0.36}}, "density_of_states_at_the_chemical_potential_per_eV_and_atom_of_the_conductor": 0.885, "the_bulk's_density_of_states": 0.905, "work_function_eV": 4.2, "excess_energy_eV_per_atom": 0.137, "excess_energy_per_nominal_surface_J_m2": 1.54, "moments_in_the_atoms'_spheres_muB": {"least": -0.09, "most": 0.91, "sum": 1.92}}}, "agreement_on_the_conductance_per_area": {"[1-10]": {"range_across_methods_as_percent_of_their_mean": 15, "it_is": "below the bulk's in every method"}, "[11-2]": {"range_across_methods_as_percent_of_their_mean": 8, "it_is": "below the bulk's in every method"}}, "inside_the_film": {"about": "In r²SCAN. The shares of the conductance along [1-10] weigh each state by its projections on the atoms' spheres, which favour d orbitals.", "layers": 10, "spacings_of_the_top_layers_in_the_bulk_and_here_A": [[2.312, 2.308], [2.312, 2.317], [2.312, 2.311]], "percent_of_the_conductance_by_layer_from_the_top": [["AlTi", 7.2], ["AlTi", 10.1], ["AlTi", 10.4], ["AlTi", 11.0], ["AlTi", 11.4], ["AlTi", 11.4], ["AlTi", 11.0], ["AlTi", 10.4], ["AlTi", 10.1], ["AlTi", 7.2]]}, "structure_in_r²SCAN": {"repeat_A": [[2.8119, 0.0, 0.0], [0.0, 4.9412, 0.0]], "currents'_directions": {"[1-10]": [1.0, 0.0, 0.0], "[11-2]": [0.0, 1.0, 0.0]}, "atoms_A": [["Al", 2.812, 2.114, 7.418], ["Ti", 1.406, -0.379, 7.575], ["Al", 2.812, 3.608, 9.799], ["Ti", 1.406, 1.129, 9.81], ["Al", 2.812, 0.282, 12.125], ["Ti", 1.406, 2.756, 12.117], ["Al", 2.812, 1.879, 14.431], ["Ti", 1.406, -0.599, 14.434], ["Al", 2.812, 3.482, 16.746], ["Ti", 1.406, 1.012, 16.743], ["Al", 2.812, 0.14, 19.054], ["Ti", 1.406, 2.611, 19.057], ["Al", 2.812, 1.744, 21.369], ["Ti", 1.406, -0.72, 21.366], ["Al", 2.812, 3.34, 23.675], ["Ti", 1.406, 0.867, 23.683], ["Al", 2.812, 0.014, 26.001], ["Ti", 1.406, 2.493, 25.99], ["Al", 2.812, 1.508, 28.382], ["Ti", 1.406, -0.939, 28.226]], "their_moments_muB": [-0.01, 1.12, -0.01, 0.3, 0.0, -0.28, 0.0, -0.09, 0.0, 0.14, 0.0, 0.14, 0.0, -0.09, 0.0, -0.28, -0.01, 0.3, -0.01, 1.12]}, "notes_on_the_results": {"doubts": ["A start with moments didn't settle or gave no result, so a lower magnetic state may be missed.", "It has moments in r²SCAN, unlike the bulk in these runs. r²SCAN tends to overestimate a metal's moments, so they may be too large or spurious.", "The methods differ by over half on the largest moment, which is part of their spread."]}, "run_times": ["r²SCAN relaxation of a bulk crystal, in VASP (2 atoms): 24 s on 16 vCPUs (AMD EPYC).", "r²SCAN bands of a bulk crystal, in VASP (2 atoms): 629 s on 16 vCPUs (Intel Xeon).", "PBEsol relaxation of a bulk crystal, in VASP, 2 runs (2 atoms): 21 to 22 s each on 16 vCPUs (AMD EPYC).", "PBEsol bands of a bulk crystal, in VASP (2 atoms): 284 s on 16 vCPUs (AMD EPYC).", "RPBE relaxation of a bulk crystal, in VASP, 2 runs (2 atoms): 9 to 23 s each on 16 vCPUs (AMD EPYC).", "RPBE bands of a bulk crystal, in VASP (2 atoms): 62 s on 16 vCPUs (AMD EPYC).", "PBEsol relaxation of a film, in VASP, 2 runs (20 atoms): 600 to 1,394 s each on 16 vCPUs (AMD EPYC).", "r²SCAN relaxation of a film, in VASP, 2 runs (20 atoms): 2,646 to 4,210 s each on 16 vCPUs (AMD EPYC).", "r²SCAN single point of a film, in VASP, 4 runs (20 atoms): 3,384 to 34,568 s each on 16 vCPUs (AMD EPYC, Intel Xeon).", "r²SCAN bands of a film, in VASP (20 atoms): 9,032 s on 16 vCPUs (Intel Xeon).", "r²SCAN single point of a bulk crystal, in VASP (2 atoms): 210 s on 16 vCPUs (AMD EPYC).", "PBEsol bands of a film, in VASP (20 atoms): 3,230 s on 16 vCPUs (AMD EPYC).", "PBEsol single point of a film, in VASP (20 atoms): 4,367 s on 16 vCPUs (Intel Xeon).", "PBEsol single point of a bulk crystal, in VASP (2 atoms): 55 s on 16 vCPUs (AMD EPYC).", "RPBE bands of a film, in VASP (20 atoms): 3,204 s on 16 vCPUs (AMD EPYC).", "RPBE single point of a film, in VASP (20 atoms): 1,338 s on 16 vCPUs (AMD EPYC).", "RPBE single point of a bulk crystal, in VASP (2 atoms): 95 s on 16 vCPUs (Intel Xeon)."]}